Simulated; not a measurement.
{"formula": "CaSc2PaS6", "space_group": "R3", "property": "orbital make-up of the electronic states", "method": {"name": "r²SCAN, with Löwdin's projections of the states", "program": "our DFT code", "known_error": "In our tests on 61 crystals, our DFT code and VASP agreed within 0.05 eV on a centre and 1 point on a share nine times in ten, but another choice of orbitals often changes a share by 10 to 60% of itself, and typically moves a centre by 0.1 eV, or by 0.3 for an early metal's d and 0.7 for a metal's p."}, "notes": ["Our DFT code projects the states on free atoms' orbitals, made orthogonal by Löwdin's method, and our own script averages over energy, so counts and shares are approximate.", "A shell's centre is the mean energy of the middle 80% of its filled states, over all its element's atoms, and its marks are the means around their 10% and 90% points. Its count includes its share of the bonds, so a formally empty shell has one too.", "In reality the 5f states of Pa are much changed by spin–orbit coupling and by correlation, which are left out, so their figures are only a rough guide.", "The shares of the highest filled and the lowest empty state are means over any states that are degenerate with them. Those within 0.3 eV can differ, since a flatter band nearby can outweigh that state.", "The rest of the states lies in shells that aren't named, such as most elements' outer s, or in no orbital, as between the atoms. Most metals' empty p shells aren't projected on, so their neighbours' counts and shares take in part of that weight.", "The empty d shell of Ca is projected on for the shares, and not for the counts.", "The d shells of Ca, Sc and Pa are wide enough to take in part of the neighbours' states, so their weight in the filled states can be too high.", "The remaining notes are on the crystal's structure and ground state.", "Few compounds of Pa have been made, so a missing competing phase is likelier than usual.", "A partly filled 5f shell has several states in r²SCAN, and a calculation can end in one that is up to 0.1 eV per atom above the lowest, with another gap and another ranking of the magnetic orders.", "r²SCAN puts the filled 5f levels of protactinium too high and the empty ones too low, so the real gap may be much wider than r²SCAN's.", "With spin–orbit coupling a gap in r²SCAN is usually too narrow, so it needn't be nearer the real one than the gap without.", "r²SCAN can choose the wrong magnetic order, or give one to a crystal that really has none."], "caution": "The crystal's structure or ground state is in some doubt; see the notes after the results.", "structure": {"cell": {"a": 6.768, "c": 17.834}, "sites": [["Ca", "3a", 0, 0, 0], ["Sc", "3a", 0, 0, 0.2049], ["Sc", "3a", 0, 0, 0.7081], ["Pa", "3a", 0, 0, 0.5075], ["S", "9b", 0.0453, 0.3476, 0.7799], ["S", "9b", 0.0613, 0.7123, 0.279]], "relaxed_in": "r²SCAN", "starting_structure": "a calculated one from the Alexandria database"}, "values": {"filled_shells": {"Sc 3d": {"electrons_per_atom": 1.6, "centre_eV": null, "lower_mark_eV": null, "upper_mark_eV": -2.6}, "Pa 6d": {"electrons_per_atom": 2.3, "centre_eV": null, "lower_mark_eV": null, "upper_mark_eV": -3.1}, "Pa 5f": {"electrons_per_atom": 1.8, "centre_eV": -1.26, "lower_mark_eV": -3.7, "upper_mark_eV": 0.0}, "S 3p": {"electrons_per_atom": 4.8, "centre_eV": -3.53, "lower_mark_eV": -5.0, "upper_mark_eV": -2.2}}, "shares_within_0.3_eV_of_the_valence_band_top_percent": {"Pa 5f": 93, "Sc 3d": 3, "S 3p": 2, "the rest": 1}, "shares_within_0.3_eV_of_the_conduction_band_bottom_percent": {"Sc 3d": 52, "Pa 5f": 29, "Pa 6d": 8, "S 3p": 4, "Ca 3d": 3, "the rest": 4}, "shares_of_the_highest_filled_state_percent": {"Pa 5f": 96, "S 3p": 1, "Sc 3d": 1, "the rest": 1}, "shares_of_the_lowest_empty_state_percent": {"Sc 3d": 44, "Pa 5f": 37, "Pa 6d": 8, "S 3p": 4, "Ca 3d": 3, "the rest": 4}, "other_spins_edge_below_the_valence_band_top_eV": 1.88, "other_spins_edge_above_the_conduction_band_bottom_eV": 0.13, "top_and_bottom_have_opposite_spins": false}, "ground_state": {"method": "r²SCAN", "program": "our DFT code", "energy_above_hull_meV_per_atom": 60, "magnetic_order": "ferromagnetic"}, "notes_on_the_results": {"notes": ["Part of Sc 3d lies far down, among the s bands, which pull its lower mark down to −10.1 eV, and can pull its centre too, which comes out at −4.12 eV, so neither is given as a value.", "Part of Pa 6d lies far down, among the s bands, which pull its lower mark down to −13.3 eV, and can pull its centre too, which comes out at −5.86 eV, so neither is given as a value.", "Energies are from the valence-band top, and states are counted down to −12 eV, or −17 for Sc 3d, Pa 6d and S 3p. A shell may have gaps between its marks, so its centre is a mean and needn't be a level. Weight in a distant band can pull a mark far out, and the centre too.", "The remaining notes are on the crystal's structure and ground state.", "The ground state's moments on protactinium are the spins alone, without the orbital moments that spin–orbit coupling brings. The real moments on protactinium, and their order, may be quite different, or they may vanish."]}, "run_times": {"this_property": ["Our DFT code, r²SCAN single point with density of states, 2 runs (10 atoms, 6×6×6 k-mesh, 10×10×10 k-mesh for the density of states, spin-polarised): 95 s to 2.7 min each on 16 vCPUs (Intel Xeon).", "Of these, the runs added for the analysis of the shells (methods run: r²SCAN) used 25 vCPU-minutes.", "Of these, the runs added for the analysis of the band edges (methods run: r²SCAN) used 43 vCPU-minutes.", "A calculation may also rest on runs that weren't added for it."]}}